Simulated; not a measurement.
{"formula": "Ti3GeO8", "space_group": "C222", "property": "relaxed structure and formation energy", "method": {"name": "r²SCAN", "program": "dft", "known_error": "On oxides and halides in our tests, it missed measured formation enthalpies by 0.07 eV per atom and volumes by 1% on average. Its competing phases and elements may have used any of our builds. Put on one zero, their energies agreed within 0.13 meV per atom in nine of ten, but about one magnetic run in fifty ended in another state."}, "notes": ["A learned potential took the relaxation's first steps, and DFT finished it. No distortion of lower symmetry was looked for, except any that an order of spins or orbitals brings, so the crystal may be unstable against one.", "The hull is built from a list of measured and predicted phases of these elements, in the same method. Most of those were relaxed by a learned potential and then loosely by DFT, which in a few left the potential's cell as it was.", "In our tests the cohesive energies of 22 transition metals missed by 0.4 eV per atom on average, and a compound carries its elements' errors in proportion.", "A label such as Ti1 counts that element's sites, in the structure's order.", "The formation energy is relative to ω-Ti (lower in r²SCAN than its usual form), diamond Ge and O₂ molecules.", "The gap in r²SCAN is typically 20 to 30% too narrow, by our tests."], "values": {"formation_energy_eV_per_atom": -2.919, "energy_above_hull_meV_per_atom": 30, "cohesive_energy_eV_per_atom": 6.31, "band_gap_eV": 2.78, "gap_is_direct": false, "least_direct_gap_eV": 2.8, "density_g_per_cm3": 4.26, "volume_Å3_per_atom": 11.18, "magnetic_order": "none", "dimensions_of_bonding": 3, "is_polar": false, "nearest_neighbours_Å": {"Ge–O": 1.89, "Ti–O": 1.92}, "neighbours": {"Ti1": "6 O (4 at 1.94 and 2 at 1.96 Å) [TiO₆ octahedron, angles 78 to 102°]", "Ti2": "6 O (2 at 1.92, 2 at 1.93 and 2 at 2.00 Å)", "Ge": "6 O (4 at 1.89 and 2 at 1.90 Å) [GeO₆ octahedron, angles 78 to 102°]", "O1": "3 Ti (2 at 1.92 and 1 at 1.96 Å)", "O2": "1 Ge at 1.90 Å and 2 Ti at 1.93 Å", "O3": "1 Ge at 1.89 Å and 2 Ti at 1.94 and 2.00 Å"}, "shortest_distances_of_other_pairs_Å": {"Ti–Ge": 3.04, "Ti–Ti": 3.04}, "lowest_mixture_of_other_formulas": [{"formula": "TiO2", "space_group": "I4_1/amd", "share_of_atoms": 0.75, "formation_energy_eV_per_atom": -3.326, "structure_is_from": "the Materials Project"}, {"formula": "GeO2", "space_group": "P4_2/mnm", "share_of_atoms": 0.25, "formation_energy_eV_per_atom": -1.818, "structure_is_from": "the Materials Project"}], "energy_above_that_mixture_meV_per_atom": 30}, "structure": {"cell": {"a": 5.296, "b": 9.565, "c": 5.297}, "sites": [["Ti", "2a", 0, 0, 0], ["Ti", "4k", 0.25, 0.25, 0.7498], ["Ge", "2c", 0.5, 0, 0.5], ["O", "4g", 0, 0.2047, 0], ["O", "4h", 0, 0.301, 0.5], ["O", "8l", 0.2472, 0.4593, 0.7456]], "relaxed_in": "r²SCAN", "before_relaxation": {"source": "a calculated one from the Alexandria database", "space_group": "C222", "cell": {"a": 5.346, "b": 9.721, "c": 5.34}, "sites": [["Ti", "2a", 0, 0, 0], ["Ti", "4k", 0.25, 0.25, 0.7503], ["Ge", "2c", 0.5, 0, 0.5], ["O", "4g", 0, 0.2037, 0], ["O", "4h", 0, 0.3016, 0.5], ["O", "8l", 0.2481, 0.4577, 0.7463]]}}, "notes_on_the_results": {"notes": ["Through its 6 O, Ti1 shares edges with 4 Ti, and corners with 4 Ge. Through its 6 O, Ti2 shares edges with 2 Ti and 2 Ge, and corners with 4 Ti (Ti–O–Ti 151 to 154°). Through its 6 O, Ge shares edges with 4 Ti, and corners with 4 Ti.", "The TiO₂ in the mixture lies 14 meV per atom below its usual form, which is in space group P4_2/mnm (COD 9001681).", "Learned potentials relaxed some other structures of this formula and put them higher, and DFT didn't calculate them. The nearest is in space group I-42m, and is estimated to lie about 75 meV per atom higher.", "The relaxed crystal is itself among the listed phases, one from Alexandria.", "No moments survive from a start with parallel spins.", "The band gap is indirect, from a point near k = (0.13, 1, 0) to Γ. The least direct gap lies at Γ. Here k is in the reciprocal axes of the conventional cell."]}, "run_times": {"relaxation_and_ground_state": ["The learned potential PET-MAD, first guess at the structure, which DFT may not use (12 atoms): 16 s on 4 vCPUs (AMD EPYC).", "r²SCAN single point, 2 runs (12 atoms): 10 s (72 k-points, spin-polarised) and 10 s (300 k-points) on 4 vCPUs (AMD EPYC 9R45).", "r²SCAN relaxation (12 atoms, 72 k-points, 6 steps): 17 s on 4 vCPUs (Intel Xeon Platinum 8488C).", "r²SCAN single point with band energies, 4 runs (12 atoms, 72 k-points): from 7 s (bands at 10 k-points) to 17 s (bands at 100 k-points) on 4 vCPUs (AMD EPYC), summing to 40 s.", "Together these used 6.2 vCPU-minutes."]}}